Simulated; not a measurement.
{"formula": "CePdIn2", "space_group": "Cmcm", "property": "a calculation that gave no result", "of": {"calculation": "magnetocrystalline anisotropy", "settings": {"functional": "r2SCAN", "self-consistent": false}}, "method": {"name": "magnetocrystalline anisotropy, for the crystal as relaxed in r²SCAN", "program": "dft"}, "notes": ["The remaining notes are on the crystal's structure and ground state.", "r²SCAN leaves the 4f electron of trivalent Ce at the Fermi level, which can make an insulator a metal. A partly filled 4f shell has several states in r²SCAN, and a calculation can end in one that is up to 0.1 eV per atom above the lowest.", "r²SCAN can give a metal moments that are too large, or that the real one lacks, and can choose the wrong order."], "caution": "The crystal's structure or ground state is in some doubt; see the notes after the results.", "structure": {"cell": {"a": 4.666, "b": 10.686, "c": 7.478}, "sites": [["Ce", "4c", 0, 0.079, 0.25], ["Pd", "4c", 0, 0.7952, 0.25], ["In", "8f", 0, 0.3617, 0.0504]], "relaxed_in": "r²SCAN", "starting_structure": "a calculated one from the Materials Project"}, "ground_state": {"method": "r²SCAN", "program": "dft", "energy_above_hull_meV_per_atom": 0, "magnetic_order": "ferromagnetic", "kind_of_order_is_decided_in_this_method": false}, "notes_on_the_results": {"notes": ["The anisotropy is not settled, since the spins' response to spin–orbit coupling could not be solved.", "The remaining notes are on the crystal's structure and ground state.", "Learned potentials relaxed some other structures of this formula and put them higher, and DFT didn't calculate them, so one may still be lower.", "The magnetic order is undecided, since the lowest states are too close to rank with confidence.", "The magnetic order is in doubt, since the runs that ranked the orders may have filled the orbitals differently."]}, "run_times": {"this_calculation": ["r²SCAN single point with force-theorem magnetic anisotropy, stopped by an error (8 atoms, 300 k-points, spin-polarised): 82 s on 16 vCPUs (AMD EPYC)."]}}